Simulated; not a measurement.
{"formula": "Rb2TiIBr5", "space_group": "I4mm", "property": "refractive index and optical absorption", "method": {"name": "r²SCAN+rVV10 by independent particles, moved to HSE06's gap, without excitons, local fields, phonons or spin–orbit coupling", "program": "dft", "known_error": "In our tests on 54 crystals with direct gaps over 1.2 eV, it missed the refractive index measured below the gap by 3% on average, while Abbe numbers were about a quarter too high, and absorption near the edge was often only half the measured."}, "notes": ["If p, d or f levels of I form a band edge, spin–orbit coupling mixes them, which can brighten a weak or forbidden transition, though not one that parity forbids, and can shrink the spread between polarisations.", "The onsets share the error of HSE06's gap. We have no test on such crystals, and in our tests on other compounds of early transition metals HSE06 was usually wider than the measured gap, mostly an edge of absorption, by 0.4 to 1.0 eV.", "The remaining notes are on the crystal's structure and ground state.", "The gap of a halide in r²SCAN+rVV10 is typically 25 to 35% too narrow, by our tests.", "With spin–orbit coupling a gap in r²SCAN+rVV10 is usually too narrow, so it needn't be nearer the real one than the gap without."], "caution": "Some of these results are doubtful; see the notes after them.", "values": {"refractive_index_at_long_wavelengths": 2.1, "electronic_permittivity": 4.4, "refractive_index_at_589_nm": 2.44, "refractive_index_at_589_nm_by_polarisation": {"across c": 2.39, "along c": 2.53}, "birefringence_at_long_wavelengths": 0.027, "birefringence_at_589_nm": 0.137, "abbe_number": null, "onset_of_direct_absorption_at_1_per_μm_eV": 2.18, "onset_above_band_gap_eV": 0.04, "onset_of_direct_absorption_at_10_per_μm_eV": 2.5, "direct_absorption_at_589_nm_per_μm": 0, "efficiency_of_an_ideal_solar_cell_0.5_μm_thick_by_direct_absorption_percent": 18.5}, "structure": {"cell": {"a": 7.431, "c": 10.72}, "sites": [["Rb", "4b", 0, 0.5, 0], ["Ti", "2a", 0, 0, 0.2444], ["I", "2a", 0, 0, 0.5048], ["Br", "2a", 0, 0, 0.0104], ["Br", "8c", 0.2382, 0.2382, 0.2516]], "relaxed_in": "r²SCAN+rVV10", "starting_structure": "a calculated one from the Alexandria database"}, "ground_state": {"method": "r²SCAN+rVV10", "program": "dft", "energy_above_hull_meV_per_atom": 6, "magnetic_order": "none"}, "notes_on_the_results": {"notes": ["Every transition is moved up by 0.83 eV, which makes the least direct gap 2.16 eV, as in HSE06. The band gap in HSE06 is 2.13 eV, and without phonons nothing is absorbed between the two.", "The transition across r²SCAN+rVV10's least direct gap, at Γ, is weak: its Kane energy 2|p|²/m is 0.11 eV, as a mean over polarisations (0.00 across c and 0.33 along c). Several states lie at each end, and the Kane energy is summed over those at one end. The first transition at that point whose mean Kane energy is 1 eV or more lies 1.28 eV higher.", "Some polarisation reaches 1 per μm at 2.16 eV, and at 2.25 eV all of them do, a spread of 0.09 eV. By axis, it is first reached at 2.25 eV across c and 2.16 eV along c.", "Up to 9 eV, the mean ε₂, smoothed by 0.1 eV, has 5 peaks, of which the lowest in energy and the most prominent are 3.4 at 2.6 eV, 3.9 at 3.2 eV, 3.1 at 4.7 eV and 2.7 at 6.5 eV.", "The mean index rises by 0.4946 from 656 to 486 nm, for an Abbe number of 2.9, which doesn't count, since the crystal absorbs at or near those wavelengths.", "Sunlight (AM1.5G) offers 11.8 mA/cm² above the band gap of 2.13 eV, of which a film 500 nm thick on a mirror, with no reflection at its front, absorbs 11.0. With only the radiative loss of a perfect absorber with that gap, a film's efficiency would be 18.5%.", "Spin–orbit coupling, which is left out, narrows the least direct gap by 0.24 eV, and may move the onsets by as much. The absorption at 589 nm could then be much stronger."]}, "run_times": {"this_property": ["HSE06 single point with band energies (9 atoms, 75 k-points, bands at 5 k-points): 37 s on 16 vCPUs (Intel Xeon).", "r²SCAN+rVV10 single point with independent-particle optics (9 atoms, 75 k-points, 98 bands, k·p interpolation between the k-points): 59 s on 4 vCPUs (Intel Xeon).", "r²SCAN+rVV10 single point with independent-particle optics (9 atoms, 75 k-points, 1 k-point for the optics, 21 empty bands): 42 s on 4 vCPUs (Intel Xeon).", "Together these used 17 vCPU-minutes."]}}